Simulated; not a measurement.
{"formula": "Cu2ZnZrS4", "space_group": "I-42m", "property": "dielectric response", "method": {"name": "r²SCAN perturbation theory, at 0 K", "program": "dft", "known_error": "In our tests against measurements, in r²SCAN, electronic permittivities over 5, in transition metals' compounds, were typically 16% too high (12 crystals), and static ones under 20 in those compounds were 13% off (10, mostly measured at room temperature)."}, "notes": ["In our tests on crystals that have gaps under 1.5 eV and no Pb or Bi, the electronic permittivity was up to 40% off.", "Our six compounds of Cu had electronic permittivities 15 to 38% too high.", "The indices and the reflectance, at normal incidence, hold well below the gap and above the vibrations, and the polarisability is by Clausius and Mossotti's relation. A single permittivity is a mean over directions, and the single index and the reflectance follow from the mean electronic permittivity. The principal indices are listed lowest first, and the birefringence is their spread.", "Tensors have x along a and y in the plane of a and b, and a Born tensor is that of the atom at its site's listed position, with a row for each direction of the field.", "The listed frequencies are harmonic, at Γ and transverse, with each degenerate set given once. Stability away from Γ wasn't calculated.", "The static permittivity is for a cell that keeps its shape, so it leaves out any part from a piezoelectric strain.", "The remaining notes are on the crystal's structure and ground state.", "r²SCAN puts Cu's and Ag's filled d levels too high, so such a compound's gap is typically 0.6 to 1.1 eV too narrow, and can close."], "caution": "Some of these results are doubtful; see the notes after them.", "structure": {"cell": {"a": 5.475, "c": 10.6}, "sites": [["Cu", "4d", 0, 0.5, 0.25], ["Zn", "2a", 0, 0, 0], ["Zr", "2b", 0, 0, 0.5], ["S", "8i", 0.2421, 0.2421, 0.1317]], "relaxed_in": "r²SCAN", "starting_structure": "a calculated one from the Alexandria database"}, "values": {"static_permittivity": 11.2, "electronic_permittivity": 8.14, "ionic_permittivity": 3.03, "refractive_index": 2.85, "principal_refractive_indices": [2.819, 2.819, 2.92], "birefringence": 0.101, "reflectance_below_the_gap": 0.231, "electronic_polarisability_Å3_per_formula_unit": 26.7, "static_permittivity_tensor": [[11.5, 0, 0], [0, 11.5, 0], [0, 0, 10.5]], "electronic_permittivity_tensor": [[7.95, 0, 0], [0, 7.95, 0], [0, 0, 8.53]], "born_charges_e": [{"site": "Cu", "mean": 0.6, "tensor": [[0.62, 0.15, 0], [-0.15, 0.62, 0], [0, 0, 0.57]]}, {"site": "Zn", "mean": 2.2, "tensor": [[2.48, 0, 0], [0, 2.48, 0], [0, 0, 1.63]]}, {"site": "Zr", "mean": 3.99, "tensor": [[3.96, 0, 0], [0, 3.96, 0], [0, 0, 4.06]]}, {"site": "S", "mean": -1.85, "tensor": [[-1.92, -0.9, 0.36], [-0.9, -1.92, 0.36], [0.48, 0.48, -1.71]]}], "infrared_active_frequencies_cm-1": [71, 90, 92, 143, 160, 242, 271, 287, 354, 370], "permittivity_that_each_adds": [0.26, 0.01, 0.13, 0.01, 0.12, 0.71, 0.34, 0.27, 0.85, 0.31], "other_optical_frequencies_cm-1": [66, 274, 284, 299, 362], "highest_polar_longitudinal_frequency_cm-1": 392}, "ground_state": {"method": "r²SCAN", "program": "dft", "energy_above_hull_meV_per_atom": 68, "magnetic_order": "none"}, "notes_on_the_results": {"notes": ["The k-mesh may be coarse for the vibrations. It wasn't refined further, since a small error in their forces would change the static permittivity by under 4%.", "The least direct gap is only 1.27 eV in r²SCAN, whose gaps are usually too narrow, so the electronic permittivity and the figures that grow with it may be too large. In our tests r²SCAN's ε∞ was 7% above measurement in GaAs, but 29% in Cu₂O, whose band edge has d states.", "Of the 3.03 that the ions add to the mean permittivity, 0.85 comes from the vibration at 354 cm⁻¹ (kinetic energy 71% S and 29% Zr), 0.71 from that at 242 cm⁻¹ (73% S and 23% Cu) and 0.34 from that at 271 cm⁻¹ (69% S and 25% Zn). The lowest vibration that adds 0.1 or more is at 71 cm⁻¹ (45% Cu, 24% Zr, 19% S and 12% Zn), and adds 0.26. The polar vibrations' mean frequency, weighted by what each adds and taken over inverse squares, is 171 cm⁻¹.", "The lowest optical vibration's kinetic energy is 89% Cu and 11% S, and the highest one's 75% S and 25% Zr."]}, "run_times": {"this_property": ["r²SCAN DFPT Γ-point phonons, permittivity and Born charges with their ground state (8 atoms, 147 k-points, further k-points of its own for the field's response): 47 s on 16 vCPUs (Intel Xeon)."]}}